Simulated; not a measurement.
{"formula": "U6Fe16Si7", "space_group": "Fm-3m", "property": "Bader charges", "method": {"name": "r²SCAN, with Bader's analysis of the density", "program": "our DFT code", "known_error": "In our tests on over 100 crystals, our DFT code's and VASP's mean charges of an element differed by 0.01 e in the median, and by about 0.3 e at most, in perchlorates, where our DFT code's match a calculation with all the electrons."}, "notes": ["Sites are numbered by element in the order of the structure's list, and are given only where an element's atoms differ by 0.05 e or more.", "A Bader charge is not an oxidation state: in a salt it's usually smaller, and in an alloy it also counts how the atoms share the space.", "Our own script averages the atoms' charges, and gives any maximum of the density on a bond between two like atoms of a non-metal or metalloid to those atoms.", "Electrons between the atoms, as in an electride, count as an atom's unless the density has a maximum there.", "The values leave out spin–orbit coupling.", "The remaining notes are on the crystal's structure and ground state.", "r²SCAN puts the magnetic metals Cr, Fe and Co too low in energy beside many of their compounds, so one that has been made can seem unstable, most of all where that element is among its competing phases.", "A partly filled 5f shell has several states in r²SCAN, and a calculation can end in one that is up to 0.1 eV per atom above the lowest, with another gap and another ranking of the magnetic orders. In our tests, r²SCAN's volumes for metals with moments on uranium ran from 4% too small to 7% too large.", "DFT can miss strong correlation in the 5f bands of uranium, so the real states at the Fermi level may be quite different.", "r²SCAN can give a metal moments that are too large, or that the real one lacks, and can choose the wrong order."], "caution": "The crystal's structure or ground state is in some doubt; see the notes after the results.", "structure": {"cell": {"a": 11.897}, "sites": [["U", "24e", 0.2847, 0, 0], ["Fe", "32f", 0.1225, 0.1225, 0.1225], ["Fe", "32f", 0.3256, 0.3256, 0.3256], ["Si", "4a", 0, 0, 0], ["Si", "24d", 0, 0.25, 0.25]], "relaxed_in": "r²SCAN", "starting_structure": "a calculated one from the Materials Project"}, "values": {"mean_charges_e": {"U": 1.01, "Fe": -0.11, "Si": -0.6}, "charges_of_unlike_sites_e": {"Fe1": -0.05, "Fe2": -0.18}, "mean_basin_volumes_Å3": {"U": 21.0, "Fe": 12.0, "Si": 14.8}}, "ground_state": {"method": "r²SCAN", "program": "our DFT code", "energy_above_hull_meV_per_atom": 61, "magnetic_order": "ferrimagnetic"}, "notes_on_the_results": {"notes": ["The remaining notes are on the crystal's structure and ground state.", "Another structure of this formula, one from the Materials Project in space group Fm-3m too, with much the same sites but 2% smaller in volume, lies 6 meV per atom below the crystal.", "The ground state's moments on uranium are the spins alone, without the orbital moments that spin–orbit coupling brings. The real moments on uranium, and their order, may be quite different, and in many such metals they vanish."]}, "run_times": {"this_property": ["Our DFT code, r²SCAN single point with Bader charges (29 atoms, 6×6×6 k-mesh, spin-polarised): 77 s on 16 vCPUs (AMD EPYC)."]}}